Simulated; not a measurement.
{"formula": "Ag3Bi3MnSe8", "space_group": "R-3m", "property": "magnetic moments under pressure", "method": {"name": "r²SCAN+rVV10, from cells of slightly less and more volume with the shape and atoms relaxed, at 0 K", "program": "dft", "known_error": "In our tests of r²SCAN on three strongly magnetic metals, the net moment's fall with pressure was within 12% of the measured one in two of them, but three times too small in YFe₂, and in 29 crystals whose d ln m/d ln V was 1 or more, another meta-GGA found no magnetic order in half, and typically differed by a factor of two in the rest."}, "notes": ["The values leave out spin–orbit coupling.", "The remaining notes are on the crystal's structure and ground state.", "Without a U, r²SCAN+rVV10 can turn an insulating sulfide or selenide with moments into a metal, as r²SCAN did GaV₄S₈ in our tests, though most such metals had no gap in HSE06 either.", "r²SCAN+rVV10 can give a metal moments that are too large, or that the real one lacks, and can choose the wrong order."], "values": {"log_moment_slope_with_log_volume": -0.03, "hydrostatic_bulk_modulus_GPa": 55.7}, "structure": {"cell": {"a": 8.136, "c": 19.504}, "sites": [["Ag", "9d", 0.5, 0, 0.5], ["Bi", "9e", 0.5, 0, 0], ["Mn", "3a", 0, 0, 0], ["Se", "6c", 0, 0, 0.2449], ["Se", "18h", 0.1486, 0.8514, 0.0799]], "relaxed_in": "r²SCAN+rVV10", "starting_structure": "a calculated one from the Alexandria database"}, "ground_state": {"method": "r²SCAN+rVV10", "program": "dft", "energy_above_hull_meV_per_atom": 45, "magnetic_order": "ferromagnetic"}, "notes_on_the_results": {"notes": ["With 2% less and more volume (steps of 0.02 in ln V), and the shape and atoms relaxed, in the same magnetic order, the pressure changes by +1.16 and −1.07 GPa, which is a bulk modulus of 55.7 GPa. Each 1% of volume changes a by 0.27% and c by 0.47%.", "The integral of the spin density's size, which is 0.33 μB per atom, changes by +0.18% when squeezed and by +0.05% when stretched, so d ln m/d ln V is −0.03. The net moment changes by +0.060 and −0.060 μB per formula unit.", "The remaining notes are on the crystal's structure and ground state.", "The ground state's Fermi level lies about 0.5 eV below a gap of about 0.4 eV, with 2 holes between them for every 15 atoms."]}, "run_times": {"this_property": ["r²SCAN+rVV10 relaxation in a fixed cell, 5 runs (15 atoms, 6×6×6 k-mesh, spin-polarised): from 19 s (1 step) to 53 s (4 steps) on 16 vCPUs (AMD EPYC), summing to 3.1 min."]}}